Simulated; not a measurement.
{"material": "HfO2, as a (011) film at -1% biaxial strain", "series": ["HfO2, in a cell of 32 formula units, as a film at -1% strain: the film's plane changes", "Fluorite oxides, in a cell of 32 formula units, as a (011) film at -1% strain: the host changes", "HfO2, in a cell of 32 formula units, as a (011) film: the strain changes"], "method": "Plane-wave PAW DFT in our DFT code, with static nuclei, in a neutral periodic cell of 32 formula units, Hf32O64. Structures were searched with the learned potential PET-MAD, which also proposed the steps, and relaxed on r²SCAN+rVV10's forces at the k-point (¼, ¼, ¼). Values in r²SCAN, PBEsol and LDA are each relaxed again in that functional, on its own lattice, and HSE06's are single points on the r²SCAN+rVV10 structures. Energies, gaps and charges are taken on four k-points that include Γ, after a search for lower electronic states, which also tries spin in the main method, and in the others if the gap is narrow. A gap is between the last filled and the first empty level there, a defect's included. The smooth cutoff is centred at 570 eV, or 510 eV in HSE06. The film is a bulk cell with no surfaces, whose plane is held at this strain from the same composition's stress-free polar phase (positive is tensile). It can stretch and shear out of that plane. The polar phase's long axis is a, its polar and spacer layers alternate along b, and its polar axis is c. Space groups are those of the pure oxides. The starting state was tested for a plateau by relaxing its atoms further, towards 0.001 eV/Å, and then its cell if they moved, and any fall of over 0.5 meV per formula unit was kept. The reversed states and any minimum on a route weren't tested so. Coordinations are Hoppe's effective ones, with their weighted bond lengths. Uniform reversal is a climbing elastic band on which the rows of anions along c are held in step, as is the ions' net shift along a and b. The atoms are otherwise free. A barrier is its top over the starting state. That top wasn't tested for a second unstable direction, so a lower way may lie beside it. The polarisation is half the charge that a reversal moves along c, by Berry phases. Those phases, and the images' and the reversed state's energies, are at (¼, ¼, ¼). The steepest slope is the field along c at which the band's own path would run downhill throughout. Nothing is relaxed in a field, so it only estimates the intrinsic coercive field. Real films switch by nuclei and moving walls, at lower fields. The free path holds no atoms, and its barrier depends on the cell's size. It was searched with PET-MAD, on which its way between the saddles rests. The other methods have only the saddle that is highest in the main one.", "known_errors": ["The checks against measurements give mean differences, for r²SCAN+rVV10 unless another method is named. Our marks were set beforehand. A value's is in brackets, and changes between compositions or stresses have to be within 50% of their size, with 80% going the right way.", "The polarisation by the tetragonal route, against spontaneous ones inferred from Y-doped HfO2 films: 12% off on 3 values (mark 20%). This met our marks.", "That polarisation, against √3 times the remanent one of (111) HfO2 films with Ce, Y or Zr: 2.1 times as large on 5 values (mark 20%); the changes are 46% off; 2 of 2 go the right way. This missed our marks. A remanent value counts only the part of a film that is polar and switches.", "The steepest slope of a uniform reversal's energy against its polarisation, on the route where it's least, against the coercive fields along c of (111) HfO2 films with Ce, Y or Zr: 7.7 times as large on 5 values (mark 50%). This missed our marks. Films switch by nuclei and moving walls.", "Barriers have no measured values. Other dopants weren't checked, nor the effects of vacancies or strain.", "VASP's r²SCAN+rVV10 differs by 4% on 22 barriers (of 74 meV per formula unit on average).", "In undoped crystals, on 24 barriers (of 106 meV per formula unit on average), the differences from the RPA are 5% for r²SCAN+rVV10, 7% for r²SCAN, 5% for PBEsol, 9% for LDA and 12% for HSE06.", "The free path is searched twice, the second time harder, and the lower sound one is kept. ", "Our DFT code warns that the Berry phases' mesh is coarse, but 2×2×4 k-points changed 15 polarisations by 0.3% at most.", "Another quasi-random arrangement of the dopants changed 48 uniform barriers by 11% on average, and 37 meV per formula unit at most."], "starting_state": {"r²SCAN+rVV10": {"a_b_c_A": [5.179, 5.02, 5.037], "angles_deg": [88.9, 90.0, 90.0], "volume_per_cation_site_A3": 32.73, "by_element": {"Hf": {"coordination": 6.8, "bond_A": 2.126, "bader_charge_e": 2.73}, "O": {"coordination": 3.4, "bond_A": 2.124, "bader_charge_e": -1.36}}, "mean_anion_shifts_from_fluorite_A": {"tetragonal_along_a": 0.345, "polar_along_c": 0.292, "antipolar_along_c": 0.288}, "mean_stress_in_the_plane_GPa": -4.1}, "gap_eV": {"r²SCAN+rVV10": 4.99, "HSE06": 6.16}}, "uniform_reversal": {"by the tetragonal structure": {"motion": "The threefold oxygens go back through their fluorite sites, and the same layers end polar.", "barrier_meV_per_formula_unit": {"r²SCAN+rVV10": 83.3, "r²SCAN": 84.3, "PBEsol": 77.4, "LDA": 76.6, "HSE06": 75.4}, "polarisation_uC_per_cm2": {"r²SCAN+rVV10": 56.1, "r²SCAN": 54.5, "PBEsol": 56.5, "LDA": 58.7}, "steepest_slope_as_a_field_there_and_back_MV_per_cm": {"r²SCAN+rVV10": [19.4, 19.4], "r²SCAN": [21.2, 21.5], "PBEsol": [18.1, 18.0], "LDA": [18.9, 18.8]}, "reversed_state's_energy_meV_per_formula_unit": {"r²SCAN+rVV10": 0.0, "r²SCAN": 0.0, "PBEsol": 0.0, "LDA": 0.0}, "r²SCAN+rVV10": {"tetragonal_minimum": "yes", "polarisation_normal_to_the_film_uC_per_cm2": 40.0, "anions'_mean_travel_against_the_cations_A": 0.584, "effective_charge_of_an_anion_over_that_travel_e": -1.96, "images": {"charge_switched_uC_per_cm2": [0.0, 6.8, 13.6, 21.1, 29.0, 35.0, 56.4, 77.2, 83.3, 91.2, 98.7, 105.4, 112.2], "energy_meV_per_formula_unit": [0.0, 10.7, 35.7, 63.1, 80.1, 83.4, 77.3, 83.3, 80.0, 63.1, 35.7, 10.8, 0.0], "largest_force_left_eV_per_A": 0.02}}, "top": {"r²SCAN+rVV10": {"a_b_c_A": [5.179, 5.04, 5.045], "angles_deg": [88.6, 90.0, 90.0], "volume_per_cation_site_A3": 32.91, "by_element": {"Hf": {"coordination": 6.4, "bond_A": 2.123, "bader_charge_e": 2.74}, "O": {"coordination": 3.2, "bond_A": 2.123, "bader_charge_e": -1.37}}, "mean_anion_shifts_from_fluorite_A": {"tetragonal_along_a": 0.283, "polar_along_c": 0.101, "antipolar_along_c": 0.06}, "mean_stress_in_the_plane_GPa": -2.9}, "gap_eV": {"r²SCAN+rVV10": 5.26, "HSE06": 6.43}}}, "with the layers changing roles": {"motion": "The spacer layers turn polar as the polar ones turn into spacers. Halfway is the Pbcn structure, or the tetragonal one where the antipolar shift vanishes.", "barrier_meV_per_formula_unit": {"r²SCAN+rVV10": 83.1, "r²SCAN": 82.0, "PBEsol": 77.2, "LDA": 76.4, "HSE06": 75.0}, "polarisation_uC_per_cm2": {"r²SCAN+rVV10": 56.1, "r²SCAN": 54.5, "PBEsol": 56.5, "LDA": 58.7}, "steepest_slope_as_a_field_there_and_back_MV_per_cm": {"r²SCAN+rVV10": [19.4, 19.5], "r²SCAN": [18.8, 18.6], "PBEsol": [18.8, 18.7], "LDA": [18.7, 18.7]}, "reversed_state's_energy_meV_per_formula_unit": {"r²SCAN+rVV10": 0.0, "r²SCAN": 0.0, "PBEsol": 0.0, "LDA": 0.0}, "antipolar_shift_near_halfway_A": {"r²SCAN+rVV10": 0.0, "r²SCAN": 0.0, "PBEsol": 0.0, "LDA": 0.0}, "r²SCAN+rVV10": {"polarisation_normal_to_the_film_uC_per_cm2": 40.0, "anions'_mean_travel_against_the_cations_A": 0.584, "effective_charge_of_an_anion_over_that_travel_e": -1.96, "images": {"charge_switched_uC_per_cm2": [0.0, 8.1, 15.8, 24.4, 35.5, 45.4, 56.3, 66.8, 77.0, 88.2, 96.6, 104.2, 112.2], "energy_meV_per_formula_unit": [0.0, 14.7, 44.3, 71.6, 83.1, 79.8, 77.4, 79.7, 83.1, 71.2, 44.1, 14.7, 0.0], "largest_force_left_eV_per_A": 0.02}}, "top": {"r²SCAN+rVV10": {"a_b_c_A": [5.179, 5.04, 5.045], "angles_deg": [88.6, 90.0, 90.0], "volume_per_cation_site_A3": 32.91, "by_element": {"Hf": {"coordination": 6.4, "bond_A": 2.124, "bader_charge_e": 2.74}, "O": {"coordination": 3.2, "bond_A": 2.124, "bader_charge_e": -1.37}}, "mean_anion_shifts_from_fluorite_A": {"tetragonal_along_a": 0.282, "polar_along_c": 0.098, "antipolar_along_c": 0.06}, "mean_stress_in_the_plane_GPa": -2.8}, "gap_eV": {"r²SCAN+rVV10": 5.26, "HSE06": 6.42}}}, "across the cation planes": {"motion": "The threefold oxygens go on through a plane of cations, by the Pbcm structure. That moves charge the opposite way to the other two routes.", "barrier_meV_per_formula_unit": {"r²SCAN+rVV10": 168.5, "r²SCAN": 181.7, "PBEsol": 171.5, "LDA": 157.7, "HSE06": 197.8}, "polarisation_uC_per_cm2": {"r²SCAN+rVV10": 67.2, "r²SCAN": 68.2, "PBEsol": 66.8, "LDA": 66.7}, "steepest_slope_as_a_field_there_and_back_MV_per_cm": {"r²SCAN+rVV10": [17.9, 18.0], "r²SCAN": [18.8, 18.8], "PBEsol": [18.4, 18.4], "LDA": [22.4, 22.3]}, "reversed_state's_energy_meV_per_formula_unit": {"r²SCAN+rVV10": 0.0, "r²SCAN": 0.0, "PBEsol": 0.0, "LDA": 0.0}, "r²SCAN+rVV10": {"polarisation_normal_to_the_film_uC_per_cm2": 47.9, "anions'_mean_travel_against_the_cations_A": 0.675, "effective_charge_of_an_anion_over_that_travel_e": -2.03, "images": {"charge_switched_uC_per_cm2": [0.0, 7.8, 18.9, 33.6, 50.0, 67.1, 84.4, 100.8, 115.5, 126.6, 134.4], "energy_meV_per_formula_unit": [0.0, 11.0, 46.0, 99.6, 148.6, 168.3, 148.4, 99.3, 45.7, 10.6, 0.0], "largest_force_left_eV_per_A": 0.06}}, "top": {"r²SCAN+rVV10": {"a_b_c_A": [5.179, 5.013, 4.936], "angles_deg": [90.1, 90.0, 90.0], "volume_per_cation_site_A3": 32.03, "by_element": {"Hf": {"coordination": 6.1, "bond_A": 2.106, "bader_charge_e": 2.72}, "O": {"coordination": 3.0, "bond_A": 2.093, "bader_charge_e": -1.36}}, "mean_anion_shifts_from_fluorite_A": {"tetragonal_along_a": 0.371, "polar_along_c": 0.617, "antipolar_along_c": 0.617}, "mean_stress_in_the_plane_GPa": -3.2}, "gap_eV": {"r²SCAN+rVV10": 4.96, "HSE06": 5.95}}}}, "easiest_uniform_route": {"r²SCAN+rVV10": "with the layers changing roles or by the tetragonal structure (within 2 meV)", "r²SCAN": "with the layers changing roles", "PBEsol": "with the layers changing roles or by the tetragonal structure (within 2 meV)", "LDA": "with the layers changing roles or by the tetragonal structure (within 2 meV)", "HSE06": "with the layers changing roles or by the tetragonal structure (within 2 meV)"}, "lowest_free_path_found": {"search": "PET-MAD relaxed 14 paths, towards 3 reversed states. The one that was kept, by its r²SCAN+rVV10 top, began as the route across the cation planes, taken by single rows of oxygen. It has 8 high summits in PET-MAD, of which r²SCAN+rVV10 refined 2.", "barrier_meV_per_formula_unit": {"r²SCAN+rVV10": 36.7, "r²SCAN": 36.5, "PBEsol": 33.6, "LDA": 36.5, "HSE06": 33.4}, "PET-MAD": {"deepest_well_on_the_way_under_both_polar_states_meV_per_formula_unit": 17}, "r²SCAN+rVV10": {"barrier_eV_per_cell": 1.17, "barrier_over_the_lowest_uniform_one": 0.44, "rows_of_oxygen_at_the_top": {"under a fifth of the way": 0, "on their way": 4, "over four fifths of the way": 4}}, "top": {"r²SCAN+rVV10": {"a_b_c_A": [5.179, 5.038, 5.091], "angles_deg": [88.1, 90.0, 90.0], "volume_per_cation_site_A3": 33.19, "by_element": {"Hf": {"coordination": 6.7, "bond_A": 2.129, "bader_charge_e": 2.73}, "O": {"coordination": 3.4, "bond_A": 2.125, "bader_charge_e": -1.36}}, "mean_anion_shifts_from_fluorite_A": {"tetragonal_along_a": 0.299, "polar_along_c": 0.855, "antipolar_along_c": 0.856}, "mean_stress_in_the_plane_GPa": 0.5}, "gap_eV": {"r²SCAN+rVV10": 5.05, "HSE06": 6.22}}}, "changes": {"from": "HfO2, as a (011) film at 0% biaxial strain", "the barrier to uniform reversal by the tetragonal structure, in meV per formula unit": {"r²SCAN+rVV10": -4.3, "r²SCAN": -1.7, "PBEsol": -4.7, "LDA": -5.8, "HSE06": -6.2, "methods_agree_on_the_sign": "too close to tell"}, "the barrier to uniform reversal with the layers changing roles, in meV per formula unit": {"r²SCAN+rVV10": -4.5, "r²SCAN": -4.0, "PBEsol": -4.9, "LDA": -6.0, "HSE06": -6.4, "methods_agree_on_the_sign": "yes"}, "the barrier to uniform reversal across the cation planes, in meV per formula unit": {"r²SCAN+rVV10": -2.0, "r²SCAN": -2.1, "PBEsol": -1.5, "LDA": -12.7, "HSE06": -4.0, "methods_agree_on_the_sign": "too close to tell"}, "the barrier on the lowest free path found, in meV per formula unit": {"r²SCAN+rVV10": -19.7, "r²SCAN": -20.0, "PBEsol": -18.7, "LDA": -19.0, "HSE06": -20.1, "methods_agree_on_the_sign": "yes"}, "the polarisation that reverses by the tetragonal structure, in μC/cm²": {"r²SCAN+rVV10": 2.2, "r²SCAN": 2.4, "PBEsol": 2.1, "LDA": 1.9, "methods_agree_on_the_sign": "yes"}, "the polarisation that reverses across the cation planes, in μC/cm²": {"r²SCAN+rVV10": -0.9, "r²SCAN": -1.1, "PBEsol": -0.9, "LDA": -0.7, "methods_agree_on_the_sign": "yes"}}, "r²SCAN+rVV10_structure_at_the_top_with_the_layers_changing_roles": {"cell_A": [[10.357, 0.0, 0.0], [-0.004, 10.08, 0.102], [-0.004, 0.143, 10.088]], "fractional_positions": {"Hf": "0.0036 0.0022 0.0130; 0.0036 0.0022 0.5130; 0.9945 0.2486 0.2629; 0.9945 0.2486 0.7629; 0.0036 0.5022 0.0130; 0.0036 0.5022 0.5130; 0.9945 0.7486 0.2629; 0.9945 0.7486 0.7629; 0.2463 0.0021 0.2629; 0.2463 0.0021 0.7629; 0.2555 0.2485 0.0128; 0.2555 0.2485 0.5128; 0.2463 0.5021 0.2629; 0.2463 0.5021 0.7629; 0.2555 0.7485 0.0128; 0.2555 0.7485 0.5128; 0.5036 0.0022 0.0130; 0.5036 0.0022 0.5130; 0.4945 0.2486 0.2629; 0.4945 0.2486 0.7629; 0.5036 0.5022 0.0130; 0.5036 0.5022 0.5130; 0.4945 0.7486 0.2629; 0.4945 0.7486 0.7629; 0.7463 0.0021 0.2629; 0.7463 0.0021 0.7629; 0.7555 0.2485 0.0128; 0.7555 0.2485 0.5128; 0.7463 0.5021 0.2629; 0.7463 0.5021 0.7629; 0.7555 0.7485 0.0128; 0.7555 0.7485 0.5128", "O": "0.1472 0.1322 0.1413; 0.1028 0.1321 0.3912; 0.1472 0.1322 0.6413; 0.1028 0.1321 0.8912; 0.0938 0.3858 0.1541; 0.1561 0.3857 0.4041; 0.0938 0.3858 0.6541; 0.1561 0.3857 0.9041; 0.1472 0.6322 0.1413; 0.1028 0.6321 0.3912; 0.1472 0.6322 0.6413; 0.1028 0.6321 0.8912; 0.0938 0.8858 0.1541; 0.1561 0.8857 0.4041; 0.0938 0.8858 0.6541; 0.1561 0.8857 0.9041; 0.3984 0.1188 0.1420; 0.3517 0.1188 0.3920; 0.3984 0.1188 0.6420; 0.3517 0.1188 0.8920; 0.3427 0.3656 0.1530; 0.4072 0.3656 0.4029; 0.3427 0.3656 0.6530; 0.4072 0.3656 0.9029; 0.3984 0.6188 0.1420; 0.3517 0.6188 0.3920; 0.3984 0.6188 0.6420; 0.3517 0.6188 0.8920; 0.3427 0.8656 0.1530; 0.4072 0.8656 0.4029; 0.3427 0.8656 0.6530; 0.4072 0.8656 0.9029; 0.6472 0.1322 0.1413; 0.6028 0.1321 0.3912; 0.6472 0.1322 0.6413; 0.6028 0.1321 0.8912; 0.5938 0.3858 0.1541; 0.6561 0.3857 0.4041; 0.5938 0.3858 0.6541; 0.6561 0.3857 0.9041; 0.6472 0.6322 0.1413; 0.6028 0.6321 0.3912; 0.6472 0.6322 0.6413; 0.6028 0.6321 0.8912; 0.5938 0.8858 0.1541; 0.6561 0.8857 0.4041; 0.5938 0.8858 0.6541; 0.6561 0.8857 0.9041; 0.8984 0.1188 0.1420; 0.8517 0.1188 0.3920; 0.8984 0.1188 0.6420; 0.8517 0.1188 0.8920; 0.8427 0.3656 0.1530; 0.9072 0.3656 0.4029; 0.8427 0.3656 0.6530; 0.9072 0.3656 0.9029; 0.8984 0.6188 0.1420; 0.8517 0.6188 0.3920; 0.8984 0.6188 0.6420; 0.8517 0.6188 0.8920; 0.8427 0.8656 0.1530; 0.9072 0.8656 0.4029; 0.8427 0.8656 0.6530; 0.9072 0.8656 0.9029"}}, "run_times": ["tighter r²SCAN+rVV10 relaxations of the phases in our DFT code, 6 runs (96 atoms): 50 to 120 s each on 8 vCPUs (AMD EPYC, Intel Xeon).", "one route's r²SCAN+rVV10 relaxations and elastic bands in our DFT code, with starts and steps from PET-MAD, 3 runs (96 atoms): 656 to 2,499 s each on 8 vCPUs (AMD EPYC, Intel Xeon).", "a search for paths with PET-MAD, and its r²SCAN+rVV10 saddles in our DFT code, 2 runs (96 atoms): 1,134 to 2,477 s each on 16 vCPUs (Intel Xeon).", "r²SCAN+rVV10 single points in our DFT code, with a search for lower electronic states and Bader charges (96 atoms): 2,585 s on 8 vCPUs (AMD EPYC).", "the phases, bands and saddle relaxed again in r²SCAN, in our DFT code, with steps from PET-MAD (96 atoms): 6,170 s on 8 vCPUs (Intel Xeon).", "tighter r²SCAN relaxations of the phases in our DFT code (96 atoms): 283 s on 8 vCPUs (AMD EPYC).", "r²SCAN single points in our DFT code, with a search for lower electronic states (96 atoms): 1,480 s on 8 vCPUs (Intel Xeon).", "the phases, bands and saddle relaxed again in PBEsol, in our DFT code, with steps from PET-MAD (96 atoms): 3,627 s on 8 vCPUs (Intel Xeon).", "tighter PBEsol relaxations of the phases in our DFT code (96 atoms): 273 s on 8 vCPUs (AMD EPYC).", "PBEsol single points in our DFT code, with a search for lower electronic states (96 atoms): 1,070 s on 8 vCPUs (Intel Xeon).", "the phases, bands and saddle relaxed again in LDA, in our DFT code, with steps from PET-MAD (96 atoms): 6,402 s on 8 vCPUs (Intel Xeon).", "tighter LDA relaxations of the phases in our DFT code (96 atoms): 251 s on 8 vCPUs (Intel Xeon).", "LDA single points in our DFT code, with a search for lower electronic states (96 atoms): 480 s on 8 vCPUs (Intel Xeon).", "HSE06 single points in our DFT code, with a search for lower electronic states (96 atoms): 3,358 s on 16 vCPUs (Intel Xeon).", "r²SCAN+rVV10 single points in our DFT code, with a search for lower electronic states and Berry phases (96 atoms): 5,730 s on 8 vCPUs (Intel Xeon).", "r²SCAN single points in our DFT code, with a search for lower electronic states and Berry phases (96 atoms): 2,466 s on 8 vCPUs (AMD EPYC).", "PBEsol single points in our DFT code, with a search for lower electronic states and Berry phases (96 atoms): 708 s on 8 vCPUs (AMD EPYC).", "LDA single points in our DFT code, with a search for lower electronic states and Berry phases (96 atoms): 1,744 s on 8 vCPUs (Intel Xeon)."]}